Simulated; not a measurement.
{"formula": "MgTiO3", "space_group": "R-3", "property": "band gap's change with temperature", "method": {"name": "the non-adiabatic theory of Allen, Heine and Cardona, with r²SCAN's electrons and harmonic phonons from displaced atoms in a supercell, and a learned potential's thermal expansion", "program": "VASP 6.6.1, with our DFT code for the Born charges, the electronic permittivity and the expansion's effect on the gap; UPET 0.3.1 for the learned potentials; phonopy 4.13.0 to test the phonons; and our own scripts for the force constants, the longest polar waves, Fröhlich's estimate and the expansion", "known_error": "In our tests on tetrahedral group IV, III–V and II–VI semiconductors, 12 slopes near 300 K were typically 12% off measurement, mostly too gentle, and 15 zero-point shifts 40% off (most against the values in Miglio et al., arXiv:2011.12765), mostly too large in size, but other crystals may err far more: in LiH the method missed nearly all of the gap's measured fall from 0 to 300 K."}, "notes": ["Each shift, and each change of the cell, is from the static crystal, whose atoms are at rest. A band edge's shift is positive upward in energy. The edges' wave vectors are the ground state's, and a real or warm crystal may order its valleys otherwise. Excitons, spin–orbit coupling and the phonons' anharmonicity are left out.", "The thermal expansion is by the quasi-harmonic approximation to first order, in the learned potential PET-OMAD, on a structure that the potential relaxed and DFT didn't. Its strains are put on the cell that is given, and DFT gives their effect on the gap.", "Such potentials' expansions are typically 10 to 20% off measurement, and sometimes far more, and they often err on which axis expands more.", "The phonons were calculated in one supercell, of 80 atoms and with one wave vector for its electrons, and interpolated to a mesh of 16×16×16, with a correction for longer polar waves.", "A broadening of the levels by 20 meV leaves the polar phonons' part of the slope unsure by about 20%, and usually too steep.", "Fröhlich's binding, αħω, is what the field of the polar phonons alone would give a carrier at its band edge, and is only for comparison. Its mass is the square of the mean of √m over directions and over the edge's bands, a polar phonon's energy from the edge.", "A band edge's k is in the reciprocal vectors of the cell that is given.", "The gap at 300 K is the ground state's gap plus the shift, so it has that gap's error.", "The remaining notes are on the crystal's structure and ground state.", "In a wide-gap oxide of Ti, V, Nb, Ta, Mo or W, the gap in r²SCAN is typically 0 to 15% below the measured edge of absorption, by our tests."], "caution": "Some of these results are doubtful; see the notes after them.", "structure": {"cell": {"a": 5.054, "c": 13.879}, "sites": [["Mg", "6c", 0, 0, 0.1454], ["Ti", "6c", 0, 0, 0.356], ["O", "18f", 0.0177, 0.3717, 0.92]], "relaxed_in": "r²SCAN", "starting_structure": "a measured one from the Crystallography Open Database"}, "values": {"slope_at_300_K_meV_per_K": -0.71, "zero_point_shift_meV": -813, "shift_at_300_K_meV": -912, "change_from_0_to_300_K_meV": -99, "band_gap_at_300_K_in_r²SCAN_eV": 3.14, "by_vibrations_at_a_fixed_lattice": {"slope_at_300_K_meV_per_K": -0.65, "zero_point_shift_meV": -794, "shift_at_300_K_meV": -885}, "by_thermal_expansion": {"slope_at_300_K_meV_per_K": -0.05, "zero_point_shift_meV": -19, "shift_at_300_K_meV": -27}, "valence_edge_at_a_fixed_lattice": {"at": "a point near k = (0.43, −0.41, 0.33)", "slope_at_300_K_meV_per_K": 0.36, "zero_point_shift_meV": 367, "shift_at_300_K_meV": 419}, "conduction_edge_at_a_fixed_lattice": {"at": "a point near k = (0.17, 0.33, 0.46)", "slope_at_300_K_meV_per_K": -0.29, "zero_point_shift_meV": -427, "shift_at_300_K_meV": -466}, "frohlich_coupling": {"hole": 4.1, "electron": 5.3}, "frohlich_binding_meV": {"hole": 360, "electron": 466}, "frohlich_mass_m_e": {"hole": 3.6, "electron": 6.0}, "mean_electronic_permittivity": 4.4, "mean_static_permittivity": 17.5, "mean_polar_phonon_meV": 89, "mean_phonon_meV": 50, "rms_displacement_along_one_axis_pm": {"O": {"0 K": 5.2, "300 K": 7.0}, "Mg": {"0 K": 5.0, "300 K": 7.1}, "Ti": {"0 K": 3.8, "300 K": 6.0}}, "volume_change_in_a_learned_potential_percent": {"0 K": 1.0, "300 K": 1.44}, "axes_change_at_300_K_in_a_learned_potential_percent": {"a": 0.39, "c": 0.65}}, "measured": ["Measured: band gap 3.7 eV (geikielite).", "Measured: static permittivity 17 (ceramic, at 1 MHz).", "Measured: static permittivity 16 (ceramic, at 1 MHz).", "Measured: static permittivity 16.5 (ceramic, at microwave frequency, slow cooled)."], "ground_state": {"method": "r²SCAN", "program": "our DFT code", "energy_above_hull_meV_per_atom": 0, "band_gap_eV": 4.06, "magnetic_order": "none"}, "notes_on_the_results": {"notes": ["A second learned potential, PET-MAD, gives its own expansion, likewise of a structure that it relaxed, which moves the gap by −18 meV at 0 K and −26 meV at 300 K, with a slope of −0.050 meV/K.", "Halving that mesh moves the shifts at 0 and 300 K by 4 and 4 meV, and the slope by 0.00 meV/K.", "Another valley lies close to the valence edge, and may shift differently.", "The valence edge's shift was taken 0.07 Å⁻¹ from it, at the nearest point that the sums' meshes hold, which makes it less sure.", "In VASP's runs for the vibrations, the gap between the wave vectors of the ground state's edges is 4.03 eV before any shift."]}, "run_times": {"this_property": ["Our DFT code, r²SCAN single point, 8 runs (10 atoms): from 3 s (98 k-points) to 10 s (432 k-points) on 4 vCPUs, summing to 59 s.", "Our DFT code, r²SCAN DFPT permittivity and Born charges with their ground state (10 atoms, 98 k-points): 93 s on 16 vCPUs (Intel Xeon).", "The learned potential PET-OMAD, relaxation, and quasi-harmonic phonons in supercells (10-atom unit cell): 51 s on 4 vCPUs (AMD EPYC).", "Our DFT code, r²SCAN single point with band energies, 11 runs (10 atoms, 98 k-points): from 2 s (bands at 1 k-point) to 5 s (bands at 41 k-points) on 4 vCPUs (Intel Xeon), summing to 46 s.", "The learned potential PET-MAD, relaxation, and quasi-harmonic phonons in supercells (10-atom unit cell): 65 s on 4 vCPUs (AMD EPYC)."]}}